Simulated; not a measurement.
{"formula": "SnBiSb", "space_group": "P3m1", "property": "plasma frequency and Fermi velocity", "method": {"name": "r²SCAN+rVV10", "program": "The DFT code and BoltzTraP2 26.3.1", "known_error": "In our tests on 28 metals, its plasma frequencies missed the measured ones by 13% in the median and were mostly too high, most of all in the magnets Fe and FeSn, at 1.7 and 2.6 times the measured."}, "notes": ["BoltzTraP2 interpolated the bands from 231 irreducible k-points. The sums over the Fermi surface are at 300 K, without spin–orbit coupling. The plasma frequency is Drude's, unscreened. All electrons are taken to have one mean free path λ, which isn't calculated. Correlations that make electrons heavier are left out."], "structure": {"cell": {"a": 4.386, "c": 5.442}, "sites": [["Sn", "1a", 0, 0, 0], ["Bi", "1b", "1/3", "2/3", 0.3418], ["Sb", "1c", "2/3", "1/3", 0.6934]], "relaxed_in": "r²SCAN+rVV10", "starting_structure": "a calculated one from the Alexandria database"}, "values": {"plasma_frequency_eV": 9.56, "rms_fermi_velocity_1e5_m_per_s": 14.1, "resistivity_times_mean_free_path_1e-16_ohm_m2": 7.99, "lowest_plasma_frequency_eV": 9.4, "highest_plasma_frequency_eV": 9.88, "resistivity_times_mean_free_path_along_best_axis_1e-16_ohm_m2": 7.65, "resistivity_times_mean_free_path_along_worst_axis_1e-16_ohm_m2": 8.17}, "ground_state": {"method": "r²SCAN+rVV10", "program": "dft", "energy_above_hull_meV_per_atom": 64, "magnetic_order": "none"}, "notes_on_the_results": {"notes": ["The plasma frequency is 9.40 eV in the ab plane and 9.88 along c, with a root mean square of 9.56. On their own k-mesh, these sums have 0.53 states per eV and atom at the Fermi level.", "The resistivity times λ is 8.17 × 10⁻¹⁶ Ω m² in the ab plane and 7.65 along c, with a harmonic mean of 7.99."]}, "run_times": {"this_property": ["r²SCAN+rVV10 single point with band energies, 3 runs (3 atoms, 486 k-points): from 10 s (bands at 101 k-points) to 14 s (bands at 320 k-points) on 4 vCPUs (AMD EPYC), summing to 38 s.", "BoltzTraP2, band interpolation and Boltzmann transport, 2 runs (3 atoms, 4 bands): 9 s (231 irreducible k-points) and 10 s (101 irreducible k-points) on 4 vCPUs (AMD EPYC).", "Together these used 3.8 vCPU-minutes."]}}